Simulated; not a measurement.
{"formula": "Tl2Co(H2P2O7)2·2H2O", "space_group": "P-1", "property": "magnetic ordering temperature, exchange couplings and magnons", "method": {"name": "r²SCAN+U (U = 2.3 eV on Co) fit to collinear orders' energies, with a classical Monte Carlo", "program": "The DFT code and UppASD 6.0.2", "known_error": "On oxides and fluorides with a U it was mostly too low, and came within a quarter of the measured ordering temperature for 7 of 9 in our first test but only 1 of 11 in a second, where it gave 0.1 to 2 times the measured one, and it was far too high for a ferromagnetic iodide."}, "notes": ["These values belong to the calculated collinear order, which may well not be the real one, and another order would have others.", "The couplings are from the energies of collinear orders, with the relaxed crystal held. 14 runs were made, in cells of up to 62 atoms. The k-meshes have 12 to 18 points.", "The model leaves out anisotropy, which can hold a collinear order against a small gain.", "The Curie–Weiss temperature is much rougher than an ordering temperature, and can have the wrong sign where couplings compete.", "A coupling's neighbours are the number of such pairs that an atom of its first site has, on average.", "With the same couplings, quantum spins S would have mean-field and Curie–Weiss temperatures (S + 1)/S times as large as these classical ones.", "With a U the couplings and magnons may still be too strong. Classical spins order too low, which can hide that in the temperature.", "The values leave out spin–orbit coupling.", "The remaining notes are on the crystal's structure and ground state.", "In our tests on oxides, the gap in r²SCAN with a U missed measured ones by 0.5 eV on average, and was about as often too wide as too narrow.", "r²SCAN+U can choose the wrong magnetic order, or give one to a crystal that really has none."], "caution": "Some of these results are doubtful; see the notes after them.", "structure": {"cell": {"a": 6.944, "b": 7.432, "c": 7.662, "alpha": 80.66, "beta": 72.16, "gamma": 84.79}, "sites": [["Tl", "2i", 0.3929, 0.7733, 0.1981], ["Co", "1a", 0, 0, 0], ["H", "2i", 0.1226, 0.1844, 0.6484], ["H", "2i", 0.1103, 0.3205, 0.7906], ["H", "2i", 0.2359, 0.4568, 0.0374], ["H", "2i", 0.4381, 0.234, 0.4196], ["P", "2i", 0.1634, 0.228, 0.2615], ["P", "2i", 0.2511, 0.6929, 0.7448], ["O", "2i", 0.0516, 0.2113, 0.7742], ["O", "2i", 0.0753, 0.738, 0.6444], ["O", "2i", 0.194, 0.1054, 0.1158], ["O", "2i", 0.2475, 0.1573, 0.4193], ["O", "2i", 0.2505, 0.4192, 0.1682], ["O", "2i", 0.226, 0.4991, 0.8429], ["O", "2i", 0.2451, 0.8347, 0.866], ["O", "2i", 0.4395, 0.7063, 0.5701]], "relaxed_in": "r²SCAN+U (U = 2.3 eV on Co)", "starting_structure": "a calculated one from the Materials Project"}, "values": {"curie_temperature_K": null, "mean_field_temperature_K": null, "curie_weiss_temperature_K": -0.44, "model_keeps_the_order": false, "magnon_bandwidth_meV": null, "mean_spins_with_what_they_induce_μB": {"Co": 3.0}, "chief_couplings": [{"pair": "Co–Co", "distance_Å": 6.94, "neighbours": 2, "J_meV": -0.01}, {"pair": "Co–Co", "distance_Å": 7.43, "neighbours": 2, "J_meV": -0.01}, {"pair": "Co–Co", "distance_Å": 7.66, "neighbours": 2, "J_meV": -0.03}, {"pair": "Co–Co", "distance_Å": 8.62, "neighbours": 2, "J_meV": 0.0}]}, "ground_state": {"method": "r²SCAN+U", "program": "dft", "energy_above_hull_meV_per_atom": 0, "magnetic_order": "ferromagnetic", "kind_of_order_is_decided_in_this_method": false}, "notes_on_the_results": {"notes": ["They are fitted to E = −Σ J e·e over pairs of unit vectors, so a positive J favours parallel spins. There are 4 couplings, out to 8.6 Å, which take in those of longer bonds. The fit misses the energies by 0.00 meV per spin, where those energies span 0.11 meV per spin. One of the orders lies 0.11 meV per spin below the calculated order.", "All of one atom's couplings add up to: Co −0.11 meV.", "Cooled in UppASD, the model ends in another collinear order, 0.11 meV per spin below this order. In that state the Co–Co pairs at 7.43 Å that are parallel in this order have a mean cosine of −1.00, and the Co–Co pairs at 7.66 Å that are parallel in this order have a mean cosine of −1.00.", "In a classical Monte Carlo (UppASD) the cooled state orders at 0.24 K, against 0.40 K in mean field. Since that state isn't the collinear order that was calculated, neither of its temperatures is given as a value.", "The remaining notes are on the crystal's structure and ground state.", "The magnetic order is undecided, since the lowest states are too close to rank with confidence."]}, "run_times": {"this_property": ["r²SCAN+U single point, 14 runs (62 atoms, spin-polarised): from 16 s (18 k-points) to 42 s (16 k-points) on 16 vCPUs (AMD EPYC), summing to 5.5 min.", "UppASD, classical Heisenberg Monte Carlo temperature scan with the model's ground state (1 spin and 4 couplings per cell, supercells of some thousands of spins): 29 s on 16 vCPUs (AMD EPYC).", "Together these used 97 vCPU-minutes."]}}